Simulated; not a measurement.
{"series": "GaSe-type AlTe on one layer, parallel, on a common lattice", "what_changes": "the lower layer", "about": "These values are gathered from the members' own records, and the series may have further members that aren't given here. A pair of members is compared in the methods that have both. The methods disagree on it if two put it in opposite orders, each by more than any stated margin, and it's otherwise too close to tell if one is within that margin. Signs are counted likewise. A percentage is null where the mean size is within the margin. Agreement between methods doesn't show that they're right.", "quantities": [{"quantity": "the size of the change in the potential's step between the two hollow stackings, in mV", "methods_and_checks": ["Plane-wave PAW DFT in VASP, for free-standing layers with static nuclei, each in its method's own structure. Any values in HSE06 or the RPA are instead single points on the r²SCAN+rVV10 structures. Each layer's type of structure is assumed, and it may never have been made in that form. r²SCAN+rVV10's steps are 10% off measured ones in bilayers and 20% in thicker stacks, for BN and dichalcogenides. It puts MoS₂'s above those of WS₂, MoSe₂ and WSe₂, where the one study of all four puts it lowest. Barriers, binding energies and gaps weren't checked against measurements, and the one wall's width that was is 51% too large. "], "members": [{"member": "GaSe-type AlTe", "r²SCAN+rVV10": 38.3, "LDA": 57.7, "HSE06-D3(BJ)": 38.2}, {"member": "InSe", "note": "Its HSE06 values are at 380 eV and 9×9 k-points, which is finer than in most cases.", "r²SCAN+rVV10": 19.6, "LDA": 46.1, "HSE06-D3(BJ)": 18.9}], "agreement": {"margin": 1.0, "all methods": {"on_each_member's_sign": {"agree": 2, "disagree": 0}, "on_each_pair's_order": {"agree": 1, "disagree": 0}}, "LDA against r²SCAN+rVV10": {"on_each_member's_sign": {"agree": 2, "disagree": 0}, "on_each_pair's_order": {"agree": 1, "disagree": 0}, "mean_difference": 23.0, "mean_absolute_difference_as_percent_of_the_mean_size": 79.3, "mean_absolute_difference_in_changes_between_members_as_percent_of_their_mean_size": 38.0}, "HSE06-D3(BJ) against r²SCAN+rVV10": {"on_each_member's_sign": {"agree": 2, "disagree": 0}, "on_each_pair's_order": {"agree": 1, "disagree": 0}, "mean_difference": -0.4, "mean_absolute_difference_as_percent_of_the_mean_size": 1.4, "mean_absolute_difference_in_changes_between_members_as_percent_of_their_mean_size": 3.2}}}, {"quantity": "the barrier to sliding out of the lower hollow, in meV per cell"}, {"quantity": "the binding energy, in meV/Å²"}, {"quantity": "the spacing in the lower hollow, in Å", "methods_and_checks": ["Plane-wave PAW DFT in VASP, for free-standing layers with static nuclei, each in its method's own structure. Any values in HSE06 or the RPA are instead single points on the r²SCAN+rVV10 structures. Each layer's type of structure is assumed, and it may never have been made in that form. r²SCAN+rVV10's steps are 10% off measured ones in bilayers and 20% in thicker stacks, for BN and dichalcogenides. It puts MoS₂'s above those of WS₂, MoSe₂ and WSe₂, where the one study of all four puts it lowest. Barriers, binding energies and gaps weren't checked against measurements, and the one wall's width that was is 51% too large. "], "members": [{"member": "GaSe-type AlTe", "r²SCAN+rVV10": 3.611, "LDA": 3.351}, {"member": "InSe", "note": "Its HSE06 values are at 380 eV and 9×9 k-points, which is finer than in most cases.", "r²SCAN+rVV10": 3.351, "LDA": 3.096}], "agreement": {"margin": 0.005, "all methods": {"on_each_member's_sign": {"agree": 2, "disagree": 0}, "on_each_pair's_order": {"agree": 1, "disagree": 0}}, "LDA against r²SCAN+rVV10": {"on_each_member's_sign": {"agree": 2, "disagree": 0}, "on_each_pair's_order": {"agree": 1, "disagree": 0}, "mean_difference": -0.258, "mean_absolute_difference_as_percent_of_the_mean_size": 7.4, "mean_absolute_difference_in_changes_between_members_as_percent_of_their_mean_size": 1.9}}}, {"quantity": "the gap in the hollow that is lower in r²SCAN+rVV10, in eV", "methods_and_checks": ["Plane-wave PAW DFT in VASP, for free-standing layers with static nuclei, each in its method's own structure. Any values in HSE06 or the RPA are instead single points on the r²SCAN+rVV10 structures. Each layer's type of structure is assumed, and it may never have been made in that form. r²SCAN+rVV10's steps are 10% off measured ones in bilayers and 20% in thicker stacks, for BN and dichalcogenides. It puts MoS₂'s above those of WS₂, MoSe₂ and WSe₂, where the one study of all four puts it lowest. Barriers, binding energies and gaps weren't checked against measurements, and the one wall's width that was is 51% too large. "], "members": [{"member": "GaSe-type AlTe", "r²SCAN+rVV10": 1.652, "LDA": 1.26, "HSE06": 2.0}, {"member": "InSe", "note": "Its HSE06 values are at 380 eV and 9×9 k-points, which is finer than in most cases.", "r²SCAN+rVV10": 1.33, "LDA": 1.086, "HSE06": 1.654}], "agreement": {"margin": 0.02, "all methods": {"on_each_member's_sign": {"agree": 2, "disagree": 0}, "on_each_pair's_order": {"agree": 1, "disagree": 0}}, "LDA against r²SCAN+rVV10": {"on_each_member's_sign": {"agree": 2, "disagree": 0}, "on_each_pair's_order": {"agree": 1, "disagree": 0}, "mean_difference": -0.318, "mean_absolute_difference_as_percent_of_the_mean_size": 21.3, "mean_absolute_difference_in_changes_between_members_as_percent_of_their_mean_size": 46.0}, "HSE06 against r²SCAN+rVV10": {"on_each_member's_sign": {"agree": 2, "disagree": 0}, "on_each_pair's_order": {"agree": 1, "disagree": 0}, "mean_difference": 0.336, "mean_absolute_difference_as_percent_of_the_mean_size": 22.5, "mean_absolute_difference_in_changes_between_members_as_percent_of_their_mean_size": 7.5}}}]}